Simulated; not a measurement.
{"formula": "Li2GeO3", "space_group": "Cmc2_1", "property": "relaxed structure and ground state", "method": {"name": "rVV10", "program": "VASP 6.6.1", "in_general": "The crystal is relaxed with density functional theory in VASP, a plane-wave PAW code, using rVV10, a nonlocal van der Waals functional, with spin. DFT starts from a learned potential's guess (PET-MAD or PET-OMat) where that lies near the starting structure, and from the starting structure too where the guess goes far. A few collinear magnetic orders are tried wherever a moment survives, and the relaxation keeps the starting symmetry unless such an order lowers it. All this is at 0 K, for perfectly ordered crystals, without zero-point energy, spin–orbit coupling or a Hubbard U. VASP gives the energies, forces and stresses, and our own optimiser moves the atoms and the cell, with the stress corrected for the finite cutoff."}, "structure": {"cell": {"a": 9.64, "b": 5.488, "c": 4.933}, "sites": [["Li", "8b", 0.1751, 0.1591, 0], ["Ge", "4a", 0, 0.319, 0.49], ["O", "4a", 0, 0.3604, 0.8644], ["O", "8b", 0.1554, 0.179, 0.3938]], "relaxed_in": "rVV10", "starting_structure": "a measured one from the Crystallography Open Database", "before_relaxation": {"space_group": "Cmc2_1", "cell": {"a": 9.634, "b": 5.481, "c": 4.843}, "sites": [["Li", "8b", 0.1758, 0.156, 0], ["Ge", "4a", 0, 0.3218, 0.4847], ["O", "4a", 0, 0.3685, 0.855], ["O", "8b", 0.1522, 0.1827, 0.3933]]}}, "values": {"volume_Å3_per_atom": 10.87, "density_g_per_cm3": 3.42, "formation_energy_eV_per_atom": -2.093, "band_gap_eV": 3.32, "least_direct_gap_eV": 3.38, "magnetic_order": "none"}, "measured": ["Measured at an unlisted temperature: a = 9.634 Å, b = 5.481 Å and c = 4.843 Å (Zeitschrift für Kristallographie 154, 77, 1981; COD 8103600). The relaxed volume is 2.0% larger. In the measured cell, the relaxed fractional coordinates put every atom within 0.06 Å of its measured place."], "notes_on_the_results": {"notes": ["Relaxed Li₂GeO₃: space group Cmc2_1, 12 atoms in the primitive cell, 10.87 Å³ per atom, 3.42 g/cm³", "Neighbours: Li has 4 O at 1.93 to 2.13 Å [LiO₄ tetrahedron, angles 102 to 117°]. Ge has 4 O (2 at 1.75, 1 at 1.86 and 1 at 1.87 Å) [GeO₄ tetrahedron, angles 102 to 118°]. O1 has 2 Ge at 1.86 and 1.87 Å (116° apart) and 2 Li at 2.13 Å. O2 has 1 Ge at 1.75 Å and 3 Li (1 at 1.93, 1 at 1.94 and 1 at 1.96 Å). The shortest Li–Li distance is 3.02 Å, Li–Ge 3.08 Å and Ge–Ge 3.17 Å.", "Formation energy: −2.093 eV per atom, from bcc Li (space group Im-3m), Ge (space group Fd-3m) and O₂ molecules.", "Magnetism: no moments survive from a start with parallel spins.", "Band gap (rVV10): 3.32 eV, indirect, from a point near k = (0, 0, 0.48) to Γ. The least direct gap is 3.38 eV, at Γ. Here k is in the reciprocal axes of the conventional cell."]}, "run_times": {"this_calculation": ["VASP, rVV10 single point, 2 runs (12 atoms): 39 s (36 k-points, spin-polarised, light settings) and 60 s (144 k-points) on 16 vCPUs (AMD EPYC).", "The learned potential PET-OMat, finite-difference Hessian to precondition DFT's relaxation (12 atoms): 11 s on 4 vCPUs (AMD EPYC).", "VASP, rVV10 relaxation (12 atoms, 36 k-points, 3 steps): 75 s on 16 vCPUs (AMD EPYC).", "VASP, rVV10 single point with band energies (12 atoms, 72 k-points, bands at 118 k-points): 84 s on 16 vCPUs (Intel Xeon).", "Together these used 70 vCPU-minutes."]}}